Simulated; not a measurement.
{"formula": "BiMgTaO5", "space_group": "Pbca", "property": "relaxed structure and formation energy", "method": {"name": "r²SCAN", "program": "dft", "known_error": "On oxides and halides in our tests, it missed measured formation enthalpies by 0.07 eV per atom and volumes by 1% on average. Its competing phases and elements may have used any of our builds. Put on one zero, their energies agreed within 0.13 meV per atom in nine of ten, but about one magnetic run in fifty ended in another state."}, "notes": ["A learned potential took the relaxation's first steps, and DFT finished it. No distortion of lower symmetry was looked for, except any that an order of spins or orbitals brings, so the crystal may be unstable against one.", "The values with spin–orbit coupling rest on a further run, with no atom moved. All the others leave it out. In our tests on four compounds of Pb, formation energies lay 0.12 eV per atom below measured enthalpies on average without the coupling, and 0.03 below with it.", "The hull is built from a list of measured and predicted phases of these elements, in the same method. Most of those were relaxed by a learned potential and then loosely by DFT, which in a few left the potential's cell as it was.", "In our tests the cohesive energies of 22 transition metals missed by 0.4 eV per atom on average, and a compound carries its elements' errors in proportion.", "Without spin–orbit coupling, which lowers free atoms of Tl, Pb, Bi and Po, the cohesive energy is too high.", "A label such as O1 counts that element's sites, in the structure's order.", "With spin–orbit coupling a gap in r²SCAN is usually too narrow, so it needn't be nearer the real one than the gap without."], "caution": "Some of these results are doubtful; see the notes after them.", "values": {"formation_energy_eV_per_atom": -2.526, "energy_above_hull_meV_per_atom": 41, "cohesive_energy_eV_per_atom": 5.8, "band_gap_eV": 3.58, "gap_is_direct": false, "least_direct_gap_eV": 3.72, "density_g_per_cm3": 8.01, "volume_Å3_per_atom": 12.8, "magnetic_order": "none", "formation_energy_with_spin_orbit_eV_per_atom": -2.469, "band_gap_with_spin_orbit_eV": 3.22, "least_direct_gap_with_spin_orbit_eV": 3.34, "dimensions_of_bonding": 3, "is_polar": false, "nearest_neighbours_Å": {"Ta–O": 1.89, "Mg–O": 2.03, "Bi–O": 2.14}, "neighbours": {"Bi": "6 O (4 at 2.14 to 2.42 and 2 at 2.74 to 2.77 Å)", "Mg": "6 O at 2.03 to 2.24 Å [distorted MgO₆ trigonal prism]", "Ta": "6 O at 1.89 to 2.17 Å [TaO₆ octahedron, uneven bonds, angles 77 to 106°]", "O1": "1 Ta at 1.96 Å and 2 Bi at 2.19 and 2.42 Å", "O2": "2 Ta at 1.93 and 2.09 Å and 1 Mg at 2.12 Å", "O3": "1 Ta at 1.89 Å, 1 Mg at 2.03 Å and 2 Bi at 2.74 and 2.77 Å", "O4": "2 Mg at 2.09 and 2.20 Å and 2 Bi at 2.14 and 2.19 Å", "O5": "2 Ta at 1.98 and 2.17 Å and 2 Mg at 2.12 and 2.24 Å"}, "shortest_distances_of_other_pairs_Å": {"Ta–Ta": 3.14, "Mg–Ta": 3.2, "Mg–Mg": 3.28, "Bi–Mg": 3.36, "Bi–Bi": 3.49, "Bi–Ta": 3.81}, "lowest_mixture_of_other_formulas": [{"formula": "Bi4Ta2O11", "space_group": "P-1", "share_of_atoms": 0.531, "formation_energy_eV_per_atom": -2.099, "structure_is_from": "the Materials Project"}, {"formula": "Mg4Ta2O9", "space_group": "P-3c1", "share_of_atoms": 0.469, "formation_energy_eV_per_atom": -3.098, "structure_is_from": "the Materials Project"}], "energy_above_that_mixture_meV_per_atom": 41}, "structure": {"cell": {"a": 5.299, "b": 15.627, "c": 9.892}, "sites": [["Bi", "8c", 0.0732, 0.249, 0.1355], ["Mg", "8c", 0.0141, 0.0828, 0.3478], ["Ta", "8c", 0.0708, 0.0638, 0.8832], ["O", "8c", 0.0487, 0.6726, 0.6928], ["O", "8c", 0.1778, 0.5509, 0.4757], ["O", "8c", 0.1876, 0.6219, 0.989], ["O", "8c", 0.2219, 0.6698, 0.273], ["O", "8c", 0.2285, 0.5081, 0.7385]], "relaxed_in": "r²SCAN", "before_relaxation": {"source": "a calculated one from the Alexandria database", "space_group": "Pbca", "cell": {"a": 5.356, "b": 15.773, "c": 10.02}, "sites": [["Bi", "8c", 0.0844, 0.2463, 0.1357], ["Mg", "8c", 0.0156, 0.0819, 0.3496], ["Ta", "8c", 0.0699, 0.0657, 0.8845], ["O", "8c", 0.044, 0.6749, 0.6884], ["O", "8c", 0.1866, 0.5476, 0.4808], ["O", "8c", 0.198, 0.6264, 0.9957], ["O", "8c", 0.2149, 0.6662, 0.2752], ["O", "8c", 0.216, 0.5119, 0.7454]]}}, "notes_on_the_results": {"notes": ["Through its 6 O, Bi shares edges with 2 Bi and 2 Mg, and corners with 2 Bi (Bi–O–Bi 86°), 2 Mg and 4 Ta. Through its 6 O, Mg shares edges with 2 Bi, 2 Mg and 2 Ta, and corners with 2 Bi and 3 Ta. Through its 6 O, Ta shares edges with 2 Mg and 1 Ta, and corners with 4 Bi, 3 Mg and 2 Ta (Ta–O–Ta 128°).", "The formation energy is relative to rhombohedral Bi, hcp Mg, bcc Ta and O₂ molecules.", "Learned potentials relaxed some other structures of this formula and put them higher, and DFT didn't calculate them, so one may still be lower.", "No moments survive from a start with parallel spins.", "The band gap is indirect, from a point near k = (0.3, 0, 0) to Γ. The least direct gap lies at a point near k = (0.06, 0.18, 0). Here k is in the reciprocal axes of the conventional cell.", "Its band edges weren't searched for again with spin–orbit coupling, so its gap with that may be too wide.", "Without spin–orbit coupling, a wide gap in r²SCAN of an oxide of Bi is typically within about 10% of the measured edge of absorption."]}, "run_times": {"relaxation_and_ground_state": ["The learned potential PET-MAD, first guess at the structure, which DFT may not use (64 atoms): 14 s on 4 vCPUs (AMD EPYC).", "r²SCAN single point, 2 runs (64 atoms): 14 s (12 k-points, spin-polarised) and 24 s (48 k-points) on 16 vCPUs (Intel Xeon).", "r²SCAN single point (64 atoms, 8 k-points): 32 s on 4 vCPUs (Intel Xeon).", "r²SCAN relaxation (64 atoms, 12 k-points, 9 steps): 36 s on 16 vCPUs (Intel Xeon).", "r²SCAN single point with band energies, 3 runs (64 atoms, 12 k-points): from 17 s (bands at 11 k-points) to 31 s (bands at 37 k-points) on 16 vCPUs (Intel Xeon), summing to 65 s.", "r²SCAN+SOC single point with band energies (64 atoms, 8 k-points, bands at 15 k-points): 88 s on 16 vCPUs (Intel Xeon).", "Together these used 64 vCPU-minutes."]}}